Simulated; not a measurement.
{"formula": "Rb2AgFeF6", "space_group": "Fm-3m", "property": "magnetic ground state among collinear orders", "method": {"name": "r²SCAN+U (U = 2.5 eV on Fe)", "program": "dft", "known_error": "On oxides and halides with a U in our tests, it told rightly whether a magnet has a net moment or is an antiferromagnet in 158 of 184, missed measured ordered moments by 0.3 μB on average, and gave an order to 10 of 11 that really have none. Its competing phases and elements may have used any of our builds. Put on one zero, their energies agreed within 0.13 meV per atom in nine of ten, but about one magnetic run in fifty ended in another state."}, "notes": ["The moments are spins alone, and a site's is that within a sphere whose radius is about 0.4 of its atom's shortest bond.", "In our tests on five chlorides and bromides, the gap in r²SCAN with a U was up to 1.5 eV too narrow. We have tested no fluoride, whose gap may be several eV too narrow."], "caution": "Some of these results are doubtful; see the notes after them.", "values": {"magnetic_order": "antiferromagnetic", "kind_of_order_is_decided_in_this_method": true, "net_moment_μB_per_formula_unit": 0.0, "site_moments_μB": {"Fe": [4.06, -4.06], "F": [0.09, -0.09]}, "list_of_orders": [{"order": "the ground state's order (spins opposed in 2/3 of the Fe–Fe pairs at 6.13 Å)", "energy_meV_per_magnetic_atom": -6.9}, {"order": "spins opposed in half of the Fe–Fe pairs at 6.13 Å", "energy_meV_per_magnetic_atom": -5.1}, {"order": "parallel spins", "energy_meV_per_magnetic_atom": 0}, {"order": "no moments", "energy_meV_per_magnetic_atom": 3400}]}, "structure": {"cell": {"a": 8.665}, "sites": [["Rb", "8c", 0.25, 0.25, 0.25], ["Ag", "4a", 0, 0, 0], ["Fe", "4b", 0.5, 0.5, 0.5], ["F", "24e", 0.2759, 0, 0]], "relaxed_in": "r²SCAN+U (U = 2.5 eV on Fe)", "starting_structure": "a calculated one from the Alexandria database"}, "ground_state": {"method": "r²SCAN+U", "program": "dft", "energy_above_hull_meV_per_atom": 0}, "notes_on_the_results": {"notes": ["By their coarse meshes of k-points, the list's energies can be several meV off.", "Spins are opposed in 2/3 of the Fe–Fe pairs at 6.13 Å and in none at 8.66 Å. The spins form alternating (100) layers, 4.3 Å apart. With its spins parallel, the net moment is 5.00 μB per formula unit, which counts the spin outside the spheres too.", "This is the lowest state found from four collinear starts. The list's distances and energies, per Fe, are from rougher runs with fewer k-points, on the structure relaxed from parallel spins. With the full k-points, and relaxed only where that promised a gain, this state lies 6.9 meV per Fe below parallel spins. Relaxing this order promised next to no gain, so its structure is the one to which the parallel start relaxed. In the list, the state at +3400 is a metal."]}}